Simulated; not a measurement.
{"formula": "CaRh2Si2", "space_group": "I4/mmm", "property": "Seebeck coefficient against doping and temperature", "of": {"carriers": "holes"}, "method": {"name": "Boltzmann equation at a constant relaxation time, on r²SCAN's bands with spin–orbit coupling", "program": "The DFT code and BoltzTraP2 26.3.1", "known_error": "In our tests on six undoped semimetals at 300 K, it had the wrong sign in four, and missed the measured coefficients by 9 to 177 μV/K. In later tests with the DFT code on ScAs and WSi₂, whose bands overlap by over 1 eV, it had the right signs, and missed their small coefficients by up to 7 μV/K. Our only test on a doped crystal whose bands overlap by over 0.1 eV in r²SCAN was Cu₃SbSe₄, which is really a semiconductor, and there it missed measured coefficients by up to 340 μV/K."}, "notes": ["Each mass is that of one parabolic band with as many holes and the same conductivity or Seebeck coefficient. Those are of the holes alone, and count the undoped crystal's own among them. The Seebeck mass is null where no such band was found.", "The values without an axis are for grains of all orientations side by side.", "While one sign of carrier conducts, the coefficient depends on how the relaxation time changes with energy, and not on its length. The second set of values has scattering in proportion to the density of states, which in doped crystals missed measurements by more, nearly always falling short, and sometimes had the wrong sign. Among undoped semimetals it had the measured sign in CoSi, NbP, NbAs, TaAs and ScAs, but on r²SCAN's bands not in Fe₂VAl.", "Doping only moves the Fermi level in the static crystal's bands, which is crude at 10²¹ per cm³. Phonon drag and polarons are left out, and whether the crystal can be so doped or so heated isn't calculated."], "caution": "Some of these results are doubtful; see the notes after them.", "values": {"net_doping_per_cm3": [1e+18, 1e+19, 1e+20, 1e+21], "seebeck_coefficient_microvolt_per_K": {"300 K": [0, 0, 0, 0], "600 K": [0, 0, 0, 0], "900 K": [0, 0, 0, 0]}, "seebeck_coefficient_with_scattering_by_density_of_states_microvolt_per_K": {"300 K": [5, 5, 5, 2], "600 K": [8, 8, 7, 3], "900 K": [9, 9, 8, 3]}, "seebeck_coefficient_by_axis_microvolt_per_K": {"a": {"300 K": [-2, -2, -1, -1], "600 K": [-3, -3, -3, -2], "900 K": [-3, -3, -3, -3]}, "c": {"300 K": [2, 2, 2, 1], "600 K": [3, 3, 3, 2], "900 K": [4, 4, 4, 2]}}, "conductivity_over_relaxation_time_1e18_per_ohm_m_s": {"300 K": [430, 430, 430, 430], "600 K": [430, 430, 430, 430], "900 K": [430, 430, 430, 430]}, "conductivity_over_relaxation_time_by_axis_1e18_per_ohm_m_s": {"a": {"300 K": [350, 350, 350, 350], "600 K": [350, 350, 350, 350], "900 K": [350, 350, 350, 350]}, "c": {"300 K": [590, 590, 590, 600], "600 K": [590, 590, 590, 600], "900 K": [590, 590, 590, 590]}}, "undoped_seebeck_coefficient_microvolt_per_K": {"300 K": 0, "600 K": 0, "900 K": 0}, "undoped_seebeck_coefficient_with_scattering_by_density_of_states_microvolt_per_K": {"300 K": 5, "600 K": 8, "900 K": 9}, "undoped_seebeck_coefficient_by_axis_microvolt_per_K": {"a": {"300 K": -2, "600 K": -3, "900 K": -3}, "c": {"300 K": 2, "600 K": 3, "900 K": 4}}, "undoped_conductivity_over_relaxation_time_1e18_per_ohm_m_s": {"300 K": 430, "600 K": 430, "900 K": 430}, "undoped_conductivity_over_relaxation_time_by_axis_1e18_per_ohm_m_s": {"a": {"300 K": 350, "600 K": 350, "900 K": 350}, "c": {"300 K": 590, "600 K": 590, "900 K": 590}}, "undoped_carriers_of_each_sign_per_cm3": {"300 K": 5.8e+21, "600 K": 5.8e+21, "900 K": 5.9e+21}, "fermi_level_below_the_valence_band_top_eV": {"300 K": [0.86, 0.86, 0.86, 0.92], "600 K": [0.86, 0.86, 0.87, 0.92], "900 K": [0.86, 0.86, 0.87, 0.92]}, "conductivity_mass_in_electron_masses": {"300 K": [0.65, 0.65, 0.65, 0.68], "600 K": [0.66, 0.66, 0.66, 0.68], "900 K": [0.67, 0.67, 0.67, 0.69]}, "seebeck_mass_in_electron_masses": {"300 K": [0.48, 0.48, 0.47, null], "600 K": [0.5, 0.5, 0.5, 0.45], "900 K": [0.55, 0.55, 0.54, 0.5]}, "highest_power_factor_over_relaxation_time_1e10_W_per_m_K2_s": {"300 K": 0.00017, "900 K": 1.2e-05}, "doping_at_that_power_factor_per_cm3": {"300 K": 8e+20, "900 K": 1e+17}, "seebeck_coefficient_at_that_power_factor_microvolt_per_K": {"300 K": 0, "900 K": 0}, "overlap_of_these_bands_eV": 2.01}, "structure": {"cell": {"a": 4.072, "c": 10.013}, "sites": [["Ca", "2a", 0, 0, 0], ["Rh", "4d", 0, 0.5, 0.25], ["Si", "4e", 0, 0, 0.3726]], "relaxed_in": "r²SCAN", "starting_structure": "a calculated one from the Materials Project"}, "ground_state": {"method": "r²SCAN", "program": "dft", "energy_above_hull_meV_per_atom": 0, "magnetic_order": "none"}, "notes_on_the_results": {"notes": ["The undoped crystal's own electrons and holes change the coefficient by 10 μV/K or more up to 10²¹ per cm³ at 300 K, up to 10²¹ at 600 K and up to 10²¹ at 900 K, and the second set's often at heavier doping and lower temperature too. Those values hang on the overlap, and on giving electrons and holes the same relaxation time. HSE06 gives these bands no gap.", "The bands have an overlap of 2.01 eV, against an overlap of 2.00 eV without spin–orbit coupling. A narrow gap or an overlap can change much with the method, and these results with it.", "Within 0.3 eV of their top, the valence bands have maxima at a point near k = (0.39, 0, 0.99) (4 valleys) and at a point near k = (0.25, 0.25, 0.94) (4 valleys, 0.29 eV lower). Here k is in the reciprocal axes of the conventional cell. Valleys with a barrier of under 15 meV between them count as one.", "BoltzTraP2 interpolated the bands from 813 k-points that symmetry leaves distinct, and misses further points in and around the overlap by about 6 meV.", "If the real crystal has a gap, even HSE06 may leave it too narrow or closed, since the structure was relaxed without one, which can move the bonds that set it.", "The undoped values hang on the overlap, and the coefficient above all on the assumption that electrons and holes have the same relaxation time.", "The highest power factor is sought among the dopings of 10¹⁷ to 10²¹ per cm³ that give the coefficient the carriers' own sign, and leave the Fermi level within 0.5 eV of the overlap. At 900 K it is still rising at one of those limits. At 600 K there is no such doping. At 300 and 900 K its coefficient is under 100 μV/K in size, so the carriers' own conduction of heat would leave a poor thermoelectric."]}, "run_times": {"this_property": ["r²SCAN+SOC single point with band energies, 4 runs (5 atoms, 600 k-points): from 7 s (bands at 60 k-points) to 22 s (bands at 252 k-points) on 16 vCPUs (AMD EPYC), summing to 64 s.", "BoltzTraP2, band interpolation and Boltzmann transport (5 atoms, 9 bands, 813 irreducible k-points): 49 s on 4 vCPUs (AMD EPYC).", "BoltzTraP2, band interpolation and search for valleys (5 atoms, 9 bands, 813 irreducible k-points): 39 s on 4 vCPUs (AMD EPYC).", "Together these used 23 vCPU-minutes."]}}